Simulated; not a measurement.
{"formula": "TiNiSn", "space_group": "F-43m", "property": "shifts of the vibrations at Γ with pressure", "method": {"name": "harmonic modes at Γ, from force constants by perturbation theory in r²SCAN, in cells with 2% less and more volume, with the shape and atoms relaxed", "program": "The DFT code, with our own scripts for the modes and their slopes", "known_error": "In our tests on 14 insulators without moments, half of 62 measured slopes, all under 10 cm⁻¹ per GPa, were met within 0.4, and nine in ten within 1.1."}, "notes": ["A Grüneisen parameter is −d ln ν/d ln V, and a slope is that times the frequency over the bulk modulus, both at zero pressure and 0 K.", "Polar modes are taken at their transverse frequencies.", "In our tests, two codes' Grüneisen parameters differed by up to 0.15 for lines above 170 cm⁻¹, and mostly by up to 0.4 for those from 90 to 150, and none under 90 was compared.", "The values leave out spin–orbit coupling.", "The remaining notes are on the crystal's structure and ground state.", "In an intermetallic compound, boride, carbide or silicide of a transition metal, the gap in r²SCAN can be too wide as well as too narrow."], "caution": "The crystal's structure or ground state is in some doubt; see the notes after the results.", "structure": {"cell": {"a": 5.905}, "sites": [["Ti", "4a", 0, 0, 0], ["Ni", "4c", 0.25, 0.25, 0.25], ["Sn", "4b", 0.5, 0.5, 0.5]], "relaxed_in": "r²SCAN", "starting_structure": "a calculated one from the Materials Project"}, "values": {"highest_mode_slope_cm-1_per_GPa": 3.5, "highest_mode_gruneisen_parameter": 1.9, "least_gruneisen_parameter_of_modes_from_50_cm-1": 1.7, "modes": [{"frequency_cm-1": 224, "symmetry": "T2", "allowed_in": "Raman and infrared", "gruneisen_parameter": 1.7, "slope_cm-1_per_GPa": 2.8, "kinetic_energy_and_motion": "Sn 47%, Ti 30%, Ni 23%"}, {"frequency_cm-1": 252, "symmetry": "T2", "allowed_in": "Raman and infrared", "gruneisen_parameter": 1.9, "slope_cm-1_per_GPa": 3.5, "kinetic_energy_and_motion": "Ni 51%, Ti 49%"}], "bulk_modulus_GPa": 137}, "measured": ["The measured highest Raman-active phonon that isn't an LO mode is 255 cm⁻¹, at 80 K, by Raman spectroscopy (quoted by Hermet et al., arXiv:1309.7195, 2013).", "A measured frequency includes anharmonicity, which a harmonic one leaves out, and a mode that the measurement doesn't see can lie higher.", "Measured: bulk modulus 124.9 GPa."], "ground_state": {"method": "r²SCAN", "program": "dft", "energy_above_hull_meV_per_atom": 0, "magnetic_order": "none"}, "notes_on_the_results": {"notes": ["A separate calculation of its harmonic spectrum, by frozen waves, found no imaginary mode at its own wavevectors.", "The remaining notes are on the crystal's structure and ground state.", "Learned potentials relaxed some other structures of this formula and put them higher, and DFT didn't calculate them, so one may still be lower."]}, "run_times": {"this_property": ["r²SCAN relaxation in a fixed cell, 3 runs (3 atoms, 9×9×9 k-mesh, 1 step): 5 s each on 4 vCPUs (AMD EPYC), summing to 15 s.", "r²SCAN DFPT Γ-point phonons with their ground state, 3 runs (3 atoms, 432 k-points): 9 to 10 s each on 4 vCPUs (AMD EPYC), summing to 28 s.", "Together these used 2.9 vCPU-minutes."]}}